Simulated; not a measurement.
{"formula": "KNa2PuBr6", "space_group": "R3", "property": "orbital make-up of the electronic states", "method": {"name": "r²SCAN+U (U = 1 eV on Pu), with Löwdin's projections of the states", "program": "dft", "known_error": "We haven't tested it with a U on an f shell, and without a U another choice of orbitals often changes a share by 10 to 60% of itself, and typically moves a centre by 0.1 eV, or by 0.3 for an early metal's d and 0.7 for a metal's p."}, "notes": ["The DFT code projects the states on free atoms' orbitals, made orthogonal by Löwdin's method, and our own script averages over energy, so counts and shares are approximate.", "A shell's centre is the mean energy of the middle 80% of its filled states, over all its element's atoms, and its marks are the means around their 10% and 90% points. Its count includes its share of the bonds, so a formally empty shell has one too.", "Energies are from the valence-band top, and states are counted down to −12 eV, or −17 for K 3p, Pu 6d and Br 4p. A shell may have gaps between its marks, so its centre is a mean and needn't be a level. Weight in a distant band can pull a mark far out, and the centre too.", "The U lowers the filled states of the shell that it acts on and raises the empty ones, so these figures depend on its size.", "In reality the 5f states of Pu are much changed by spin–orbit coupling and by correlation, which are left out, so their figures are only a rough guide.", "The shares of the highest filled and the lowest empty state are means over any states that are degenerate with them. Those within 0.3 eV can differ, since a flatter band nearby can outweigh that state.", "The rest of the states lies in shells that aren't named, such as most elements' outer s, or in no orbital, as between the atoms. Most metals' empty p shells aren't projected on, so their neighbours' counts and shares take in part of that weight.", "The d shell of Pu is wide enough to take in part of the neighbours' states, so its weight in the filled states can be too high.", "These states are calculated without spin–orbit coupling, which would split Br 4p.", "The remaining notes are on the crystal's structure and ground state.", "With spin–orbit coupling a gap in r²SCAN+U is usually too narrow, so it needn't be nearer the real one than the gap without.", "r²SCAN+U can choose the wrong magnetic order, or give one to a crystal that really has none."], "caution": "The crystal's structure or ground state is in some doubt; see the notes after the results.", "structure": {"cell": {"a": 7.563, "c": 20.642}, "sites": [["K", "3a", 0, 0, 0], ["Na", "3a", 0, 0, 0.1969], ["Na", "3a", 0, 0, 0.7086], ["Pu", "3a", 0, 0, 0.5152], ["Br", "9b", 0.0095, 0.3297, 0.1106], ["Br", "9b", 0.0656, 0.7117, 0.2724]], "relaxed_in": "r²SCAN+U (U = 1 eV on Pu)", "starting_structure": "a calculated one from the Alexandria database"}, "values": {"filled_shells": {"K 3p": {"electrons_per_atom": 6.0, "centre_eV": -12.61, "lower_mark_eV": -12.7, "upper_mark_eV": -12.6}, "Pu 6d": {"electrons_per_atom": 1.8, "centre_eV": null, "lower_mark_eV": null, "upper_mark_eV": -1.8}, "Pu 5f": {"electrons_per_atom": 5.2, "centre_eV": -0.56, "lower_mark_eV": -1.9, "upper_mark_eV": 0.0}, "Br 4p": {"electrons_per_atom": 5.5, "centre_eV": -1.88, "lower_mark_eV": -2.8, "upper_mark_eV": -1.2}}, "shares_within_0.3_eV_of_the_valence_band_top_percent": {"Pu 5f": 88, "Br 4p": 11, "the rest": 1}, "shares_within_0.3_eV_of_the_conduction_band_bottom_percent": {"Pu 5f": 92, "Br 4p": 6, "the rest": 1}, "shares_of_the_highest_filled_state_percent": {"Pu 5f": 98, "Br 4p": 2}, "shares_of_the_lowest_empty_state_percent": {"Pu 5f": 93, "Br 4p": 5, "the rest": 1}, "other_spins_edge_below_the_valence_band_top_eV": 1.07, "other_spins_edge_above_the_conduction_band_bottom_eV": 1.72, "top_and_bottom_have_opposite_spins": false}, "ground_state": {"method": "r²SCAN+U", "program": "dft", "energy_above_hull_meV_per_atom": 22, "magnetic_order": "ferromagnetic", "kind_of_order_is_decided_in_this_method": false}, "notes_on_the_results": {"notes": ["Part of Pu 6d lies far down, among the s bands, which pull its lower mark down to −14.1 eV, and can pull its centre too, which comes out at −4.50 eV, so neither is given as a value.", "The highest energy at which K 3p holds most of the states is −12.57 eV, and the next band begins 9.30 eV above that.", "The remaining notes are on the crystal's structure and ground state.", "The ground state's moments on plutonium are the spins alone, without the orbital moments that spin–orbit coupling brings. The real moments on plutonium, and their order, may be quite different, or they may vanish.", "The magnetic order is undecided, since the lowest states are too close to rank with confidence. The spins lie 7.6 Å or more apart and hardly couple, so they would be paramagnetic at all but the lowest temperatures.", "An order of the f orbitals shifts atoms by up to 0.03 Å, which is averaged out in the structure that is given.", "The electrons with a U may settle in several states, and this is the lowest that a search found in this cell."]}, "run_times": {"this_property": ["r²SCAN+U single point with density of states (10 atoms, 4×4×4 k-mesh, 648-point k-mesh for the density of states, spin-polarised): 3.5 min on 16 vCPUs (Intel Xeon)."]}}